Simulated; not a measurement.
{"fragment": "Rh", "formula": "Rh", "covered_by": "Si*, 24 in the cell, or 15.2 a nm²", "face": "MnP-type RhSi(011)", "about": "Part of a network of reactions for the thermal atomic layer deposition of RhSi on itself. The slab was cut from the crystal at rev-vdW-DF2's lattice (a = 5.570, b = 3.107, c = 6.393 Å), and is 7.0 Å thick, with its lowest 50% of atoms held and Si outermost. In rev-vdW-DF2 it had the lowest surface energy of 38 endings of 9 low-index faces that aren't polar, each in its smallest cell, at chemical potentials midway between those of the film's equilibria with its two neighbouring solids. In rev-vdW-DF2's tests of this slab with Cl, CO and an adatom, a finer k-mesh than the energies' moved an energy of adsorption by up to 0.02 eV (1.2%), and more held layers by 0.05 eV (3.8%), where the percentages are of those energies' mean size. The film is taken to be this form of the crystal, though it may grow in another, or be amorphous.", "method": "Plane-wave PAW DFT in our DFT code. rev-vdW-DF2 made the structures and vibrations, from starts that learned potentials proposed, and r²SCAN+rVV10, optB88-vdW and RPBE are single points on those structures. optB88-vdW is close kin to rev-vdW-DF2, so their agreement shows little. RPBE has no dispersion, so it binds large fragments too weakly, to the slab and to each other. A star marks what is adsorbed. Energies are electronic, with no zero-point energy unless they say so. PET-MAD ran with D3 dispersion. The slab is Rh48Si48, with its lowest 48 atoms held, in a cell of 1.58 nm² by 22.5 Å, with a dipole correction. Its k-mesh is 2×2 shifted for structures and 2×2 shifted for energies, which are extrapolated from a Gaussian smearing of 0.2 eV. Each energy had a search for lower electronic states. rev-vdW-DF2's also tested for a magnet, and the other methods have spin only where it found one. In a bond or a structure the slab's atoms are marked (s) and the layer's (l), and z is from the slab's highest atom under the layer alone. Atoms count as bonded within 1.22 times the sum of their covalent radii plus 0.1 Å, and hollows of different stacking aren't told apart. Wavenumbers are with the slab held still, so by the reduced mass the stretch of a bond to one of its atoms is too low, by up to about half where that atom is much the lighter. The layer is held still too, so the stretch of a heavy atom's bond to one of its light atoms can be several times too low. The layer serves as the surface. Its atoms stay near their places in the lowest arrangement found in which all touch the slab, and none of the slab's moves by over about 1.8 Å. Each energy is taken against that layer alone. Whatever the equation names is added to the whole layer. Whether such a layer would form, or last at a process's temperature, isn't tested here.", "the_layer_alone_in_rev-vdW-DF2": {"copies_by_their_bonds": {"Si to 2 Rh and 1 Si": 8, "Si to 1 Si": 7, "Si to 1 Rh and 1 Si": 5, "Si to 1 Rh and 2 Si": 4}, "contacts_of_bonding_length_between_copies": {"Si–Si": 34}}, "known_errors": ["Against 9 binding energies of H, O and small molecules on Ru, Rh and Ir, derived from measurements, the mean absolute error was 0.33 eV (29% of the mean size) in rev-vdW-DF2, 0.49 (43%) in r²SCAN+rVV10, 0.33 (29%) in optB88-vdW and 0.29 (25%) in RPBE. In rev-vdW-DF2, all of them were too strong. RPBE's error is mostly that of NH₃ and two alkanes, which it binds too weakly or not at all. In rev-vdW-DF2, 7 differences between them of over 0.2 eV (0.61 on average) were 25% off, and 100% had the right sign. So rev-vdW-DF2 missed our pass mark (0.2 eV and 25%, with differences under 50% off and 85% right in sign). Trends between faces are barely tested. No measured case had a halogen, a precursor or a large ligand, or was on Mo or a compound.", "That check is of clean faces. Among spectators only two values were checked, water's binding among O on Ru and CO's barrier to burning among O on Rh (with 0.44 of a layer, against the measured 0.5), and the mean absolute error was 0.18 eV (20% of the mean size) in rev-vdW-DF2, 0.33 (37%) in r²SCAN+rVV10, 0.18 (21%) in optB88-vdW and 0.27 (30%) in RPBE. These are too few for a pass.", "A lower arrangement may exist. A fragment that is no step's reactant has seldom had such a start.", "Of 161 random states and tops on covered faces, a search twice as long from another seed found one lower by over 0.1 eV for 29 (18%), by 1.12 eV at most, and only a higher one for 25. It found one for 1 of the 2 that had none.", "In 14 random cases with no spin in the narrower cells, VASP's r²SCAN+rVV10 gave the saddles' heights over their two ends within 0.008 eV of this program's on average (1.0% of their mean size), and 0.04 eV at worst."], "search": "The learned potential PET-MAD relaxed 32 starts. Another learned potential relaxed the lowest again, with more starts. DFT relaxed 5 of the proposed structures.", "reaction": "Rh(solid) → Rh*", "its_energy_eV": {"covered": {"rev-vdW-DF2": -0.59, "r²SCAN+rVV10": -0.72, "optB88-vdW": -0.53, "RPBE": -0.77, "range": "0.24 eV, 37% of their mean size (0.19 eV without RPBE)", "signs": "agree"}, "clean": {"rev-vdW-DF2": 0.7, "r²SCAN+rVV10": 0.77, "optB88-vdW": 0.65, "RPBE": 0.54}}, "rise_from_the_clean_face_eV": {"rev-vdW-DF2": -1.29, "r²SCAN+rVV10": -1.49, "optB88-vdW": -1.18, "RPBE": -1.31, "range": "0.31 eV, 24% of their mean size (0.31 eV without RPBE)", "signs": "agree"}, "in_rev-vdW-DF2": {"bonded": "Rh to 1 Rh and 5 Si", "bonded_on_the_clean_face": "Rh to 4 Rh and 2 Si", "bonds_to_the_slab_Å": {"Rh1–Si(s)": [2.31], "Rh1–Si(l)": [2.37, 2.51, 2.51, 2.53], "Rh1–Rh(s)": [3.03]}, "bader_charge_e": -0.79, "work_function_eV": {"the_layer_alone": 4.76, "with_it": 4.77}, "wavenumbers_cm-1": "107 134 182", "structure_Å": "Rh1 0.00 0.00 1.81; Rh(s) -0.90 -1.38 -0.73; Si(s) -0.61 0.94 -0.21; Si(l) -1.42 2.07 1.90; Si(l) 0.61 -2.35 1.18; Si(l) 1.76 1.37 1.01; Si(l) 2.37 -0.82 1.52"}, "run_times": ["a search for a fragment's layers with the learned potential PET-MAD (132 atoms): 6,828 s on 16 vCPUs (AMD EPYC).", "anneals by molecular dynamics, and relaxations with a learned potential, and not DFT (120 atoms): 67 s on one shared H100.", "relaxations with a learned potential, and not DFT, 2 runs (120 to 121 atoms): 1 to 4 s each on one shared H100.", "rev-vdW-DF2 relaxation of a slab in our DFT code, 9 runs (120 to 121 atoms): 104 to 246 s each on 16 vCPUs (AMD EPYC, Intel Xeon).", "rev-vdW-DF2 single point on a slab in our DFT code, with a search for lower electronic states, 4 runs (120 to 121 atoms): 32 to 505 s each on 16 vCPUs (AMD EPYC, Intel Xeon).", "a search for a fragment's poses with the learned potential PET-MAD (121 atoms): 146 s on 16 vCPUs (AMD EPYC).", "r²SCAN+rVV10 single point on a slab in our DFT code, with a search for lower electronic states, 2 runs (120 to 121 atoms): 125 to 199 s each on 16 vCPUs (AMD EPYC).", "optB88-vdW single point on a slab in our DFT code, with a search for lower electronic states, 2 runs (120 to 121 atoms): 32 to 39 s each on 16 vCPUs (AMD EPYC).", "RPBE single point on a slab in our DFT code, with a search for lower electronic states, 2 runs (120 to 121 atoms): 41 to 66 s each on 16 vCPUs (AMD EPYC, Intel Xeon).", "rev-vdW-DF2 force constants of an adsorbate by finite differences in our DFT code (121 atoms): 264 s on 16 vCPUs (Intel Xeon)."]}